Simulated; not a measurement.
{"formula": "TiCr2AlC2", "space_group": "P6_3/mmc", "property": "Raman spectrum", "method": {"name": "harmonic modes at Γ, from force constants by displacements in r²SCAN", "program": "The DFT code, with our own scripts for the modes and their symmetries", "known_error": "In our tests on 8 metals, half of 23 measured Raman lines were met within 2.1%, but three were 13 to 15% off."}, "notes": ["Only a few kinds of bond are examined in naming a mode's motion, so it may also stretch others.", "The lines' areas aren't calculated.", "The magnetic order has less symmetry than the atoms, and the modes are averaged over its domains, so any splitting that it causes is left out.", "Scattering by magnons is left out.", "The k-points can move a metal's low modes far: in our tests a denser mesh raised one by half in one metal, and made a large imaginary one real in another.", "The remaining notes are on the crystal's structure and ground state.", "r²SCAN can give a metal moments that are too large, or that the real one lacks, and can choose the wrong order."], "caution": "Some of these results are doubtful; see the notes after them.", "values": {"lines_allowed_by_symmetry": 7, "strongest_line_cm-1": null, "strongest_line_percent_of_area": null, "strongest_line_efficiency_1e-9_per_cm_per_sr": null, "total_efficiency_1e-9_per_cm_per_sr": null, "lines": [{"frequency_cm-1": 120, "symmetry": "E2g", "kinetic_energy_and_motion": "Al 49%, Cr 48%"}, {"frequency_cm-1": 170, "symmetry": "E1g", "kinetic_energy_and_motion": "Cr 94%"}, {"frequency_cm-1": 197, "symmetry": "E2g", "kinetic_energy_and_motion": "Al 51%, Cr 46%"}, {"frequency_cm-1": 273, "symmetry": "A1g", "kinetic_energy_and_motion": "Cr 95%"}, {"frequency_cm-1": 637, "symmetry": "E1g", "kinetic_energy_and_motion": "C 94%; stretches Cr–C"}, {"frequency_cm-1": 637, "symmetry": "E2g", "kinetic_energy_and_motion": "C 94%; stretches Cr–C"}, {"frequency_cm-1": 662, "symmetry": "A1g", "kinetic_energy_and_motion": "C 95%; stretches Cr–C"}], "optical_modes_by_where_symmetry_allows_them": {"Raman": "2A1g + 2E1g + 3E2g", "infrared": "3A2u + 3E1u", "neither Raman nor infrared": "3B1g + 3B2u + 3E2u"}}, "structure": {"cell": {"a": 2.937, "c": 17.887}, "sites": [["Ti", "2a", 0, 0, 0], ["Cr", "4f", "1/3", "2/3", 0.1316], ["Al", "2b", 0, 0, 0.25], ["C", "4f", "1/3", "2/3", 0.5737]], "relaxed_in": "r²SCAN", "starting_structure": "a calculated one from the Materials Cloud three-dimensional crystals database, as copied in the data set Massive Atomic Diversity"}, "ground_state": {"method": "r²SCAN", "program": "dft", "energy_above_hull_meV_per_atom": 0, "magnetic_order": "antiferromagnetic"}, "notes_on_the_results": {"notes": ["In r²SCAN the crystal has no gap, so any laser would be in resonance.", "A separate calculation of its harmonic spectrum, by frozen waves, found no imaginary mode at its own wavevectors.", "The remaining notes are on the crystal's structure and ground state.", "A non-collinear magnetic order, of which none was calculated, is likely to be lower.", "In its magnetic order, a distortion shifts atoms by up to 0.01 Å, which is averaged out in the structure that is given."]}, "run_times": {"this_property": ["r²SCAN finite-difference Γ-point phonons with their ground state (48 atoms, 168 k-points, spin-polarised): 3.7 h on 16 vCPUs (AMD EPYC)."]}}